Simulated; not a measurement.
{"film": "amorphous In–Ga–Zn oxide (In:Ga:Zn = 1:1:2)", "defect": "an added O₂ molecule", "method": "Plane-wave PAW DFT in our DFT code, at the one k-point (¼, ¼, ¼) and at the film's own fixed lattice. r²SCAN found the structures, with the middle of a smooth cutoff at 330 eV in the searches and then at 540 eV. HSE06, DD-PBE0 and HISS are single points at those structures, at 510 eV. DD-PBE0 has 1/ε∞ = 0.28 of exact exchange, by the film's calculated ε∞, and HISS is a double range-separated hybrid. An even number of electrons was relaxed without spin, and then tested for a lower magnetic state in r²SCAN, but not in the hybrids. \"HSE06, relaxed\" is no single point, but has each structure converged again in HSE06. At each charge DFT relaxed starting structures about the site. Where a first round of those gave a form of the wanted sort, with an even number of electrons, a learned potential proposed more. The lowest form of that sort was taken, which needn't be the lowest in the cell. Where hops were searched, it then settled, step by step, into any lower minimum that it reaches with its charge kept, either over less than 0.2 eV or, if that minimum is no hop away, by a way no higher than its lowest hop. The film wasn't annealed about it. The two added O stay bonded: as a molecule at 0, a superoxide at −1 and a peroxide at −2. Unlike other even forms, the molecule was relaxed with spin, as a triplet, and has to keep at least 1.4 of its spin of 2 on its own atoms. Two separate added O may lie lower, and so may the charge −4, as two oxide ions. The first starts lay within about 3.5 Å of the chosen O, and were followed wherever they relaxed to. No dispersion correction was added, which would lower a molecule's energy in the film. Its turning and rattling are treated as harmonic vibrations, which is crude in a wide void. A formation energy has the Fermi level at the same method's conduction edge, counts O from ½O₂ at rest, and has Kumagai and Oba's correction for a charge's images. A level (q/q′) is the Fermi level at which those charges' lowest forms tie. Unless they say otherwise, levels are counted from the same method's conduction edge in the perfect cell, with its atoms at rest, so a positive one is in the band. The valence edge is that cell's highest filled level, and a level under it means that the holes would rather be in the band. Two charges' forms may lie at different places, and what is calculated from both then includes the energy of that move. A site that has no such form, as one that traps nothing, has no value. Two sites that lead to one form count once. Each quantity is over the sites that have it in all the methods shown, if there are at least four, and a method that lacks over a fifth of its sites isn't shown. Any groups are by the metals about the defect's anion, or for a level or a filling about the O that was taken out.", "film's_making": "The film is modelled by 8 cubic, periodic and stoichiometric cells of 162 atoms, with no surface and no hydrogen of their own. A learned potential cooled each from a melt, at 30 K/ps from 1,900 to 700 K, at no pressure. Most compositions were cooled more slowly, but those like this one then tend to crystallise. r²SCAN relaxed the cells to zero pressure, though a cube keeps a shear stress of about 1 GPa, and aged them: it put a vacancy (neutral, and +2) or a proton at each O, or a hydride beside each metal atom, relaxed, undid that and relaxed again, and kept any form that was over 0.04 eV lower with no O–O or metal–metal bond. A wider search can still find lower ones. A sputtered or ALD film isn't made so, and its structure may differ.", "known_errors": {"levels": "At 30 sites of ten such defects in three compositions, r²SCAN's search was repeated with up to twice the starts and other random shakes. Of their 55 forms, 51 kept their energy within 0.05 eV. The other four differed by 0.3 to 0.5 eV (20 to 35% of r²SCAN's mean gap), two each way, so a search can miss a lower form. In cells four times as large, relaxed again in r²SCAN at the lower cutoff and with no new search, 55 formation energies moved by 0.13 eV, and 39 levels by 0.12 (root mean squares; both about 9% of that gap). Those of charged added O, of two holes and of two trapped electrons moved by up to 0.5. At the same structures, 16 r²SCAN levels differed in VASP by 0.04 eV, and 47 formation energies by 0.08 (root mean squares; 3 and 6% of that gap). From each method's conduction edge, 27 two-electron levels of added O, and of N, F or Cl in an O's place, lay on average 0.60 eV higher in r²SCAN than in the RPA with G₀W₀'s edge, and 0.42 higher in HSE06 (20 and 14% of G₀W₀'s gap). DD-PBE0's and HISS's differed from the RPA's by 2 and 4% of it (root mean squares)."}, "lab_check": {"levels": "No energy or level of this defect in an amorphous film was compared with a measurement, so those and their trends with composition are unchecked. We found no sound measured energy of a peroxide of In, Ga or Zn. In crystals, the enthalpies of making Li₂O₂, SrO₂ and BaO₂ from their metals' oxides and O₂ were compared with measured ones, at 298 K and with r²SCAN's harmonic modes. HSE06's were too high by 0.29 eV for each added O (a root mean square; 49% of their size), which misses our bar of 0.2 eV, DD-PBE0's by 49%, HISS's by 41% and r²SCAN's by 27%. HSE06's changes between metals were off by 17% of the measured changes, within our bar of 50%. HSE06's gap of amorphous InGaZnO₄ is 21% under measured ones, and DD-PBE0's and HISS's are 8 to 9% over."}, "density_g/cm³": 5.67, "sites": "8 in 8 cells, each an O that was chosen beside its cell's widest void", "of_which_are_in_a_lower_form_of_their_cell,_to_which_the_defect_led,_and_needn't_be_typical": 1, "of_which_had_their_hops_searched,_and_so_could_settle_lower": 8, "mean_gap_eV": {"r²SCAN": 1.36, "HSE06": 2.49, "DD-PBE0": 3.48, "HISS": 3.41, "HSE06, relaxed": 2.54}, "sites_with_a_form_from_r²SCAN's_search,_by_charge": {"0": 8, "−1": 8, "−2": 8}, "sites_with_both_even_charges,_by_the_stablest_at_the_conduction_edge": {"r²SCAN": {"−2": 7, "−1": 1}, "HSE06": {"−2": 8}, "DD-PBE0": {"−2": 8}, "HISS": {"−2": 8}, "HSE06, relaxed": {"−2": 8}}, "the level (0/−2) from the conduction edge, in eV": {"sites": 8, "mean": {"r²SCAN": -0.38, "HSE06": -0.58, "DD-PBE0": -1.0, "HISS": -0.99, "HSE06, relaxed": -0.61}, "standard_deviation": {"r²SCAN": 0.21, "HSE06": 0.23, "DD-PBE0": 0.23, "HISS": 0.25, "HSE06, relaxed": 0.23}, "least": {"r²SCAN": -0.73, "HSE06": -0.94, "DD-PBE0": -1.34, "HISS": -1.33, "HSE06, relaxed": -0.97}, "most": {"r²SCAN": -0.14, "HSE06": -0.32, "DD-PBE0": -0.72, "HISS": -0.7, "HSE06, relaxed": -0.37}}, "the level (0/−1) from the conduction edge, in eV": {"sites": 8, "mean": {"r²SCAN": -0.4, "HSE06": -0.62, "DD-PBE0": -1.03, "HISS": -0.99, "HSE06, relaxed": -0.65}, "standard_deviation": {"r²SCAN": 0.21, "HSE06": 0.21, "DD-PBE0": 0.21, "HISS": 0.24, "HSE06, relaxed": 0.22}, "least": {"r²SCAN": -0.68, "HSE06": -0.98, "DD-PBE0": -1.42, "HISS": -1.49, "HSE06, relaxed": -1.0}, "most": {"r²SCAN": -0.12, "HSE06": -0.3, "DD-PBE0": -0.71, "HISS": -0.71, "HSE06, relaxed": -0.31}}, "the level (−1/−2) from the conduction edge, in eV": {"sites": 8, "mean": {"r²SCAN": -0.36, "HSE06": -0.55, "DD-PBE0": -0.97, "HISS": -0.98, "HSE06, relaxed": -0.58}, "standard_deviation": {"r²SCAN": 0.33, "HSE06": 0.38, "DD-PBE0": 0.4, "HISS": 0.46, "HSE06, relaxed": 0.38}, "least": {"r²SCAN": -0.87, "HSE06": -1.09, "DD-PBE0": -1.53, "HISS": -1.63, "HSE06, relaxed": -1.12}, "most": {"r²SCAN": 0.01, "HSE06": -0.07, "DD-PBE0": -0.46, "HISS": -0.4, "HSE06, relaxed": -0.12}}, "the correlation energy U, which is the second electron's level less the first's, in eV": {"sites": 8, "mean": {"r²SCAN": 0.04, "HSE06": 0.07, "DD-PBE0": 0.06, "HISS": 0.01, "HSE06, relaxed": 0.07}, "standard_deviation": {"r²SCAN": 0.36, "HSE06": 0.41, "DD-PBE0": 0.44, "HISS": 0.55, "HSE06, relaxed": 0.4}, "least": {"r²SCAN": -0.53, "HSE06": -0.39, "DD-PBE0": -0.43, "HISS": -0.68, "HSE06, relaxed": -0.38}, "most": {"r²SCAN": 0.64, "HSE06": 0.81, "DD-PBE0": 0.85, "HISS": 0.95, "HSE06, relaxed": 0.79}}, "the formation energy at charge 0, in eV": {"sites": 8, "mean": {"r²SCAN": 0.53, "HSE06": 0.96, "DD-PBE0": 0.94, "HISS": 0.85, "HSE06, relaxed": 0.95}, "standard_deviation": {"r²SCAN": 0.4, "HSE06": 0.44, "DD-PBE0": 0.44, "HISS": 0.43, "HSE06, relaxed": 0.44}, "least": {"r²SCAN": 0.09, "HSE06": 0.47, "DD-PBE0": 0.45, "HISS": 0.37, "HSE06, relaxed": 0.46}, "most": {"r²SCAN": 1.24, "HSE06": 1.8, "DD-PBE0": 1.77, "HISS": 1.7, "HSE06, relaxed": 1.77}}, "the formation energy at charge −1, in eV": {"sites": 8, "mean": {"r²SCAN": 0.14, "HSE06": 0.35, "DD-PBE0": -0.09, "HISS": -0.14, "HSE06, relaxed": 0.3}, "standard_deviation": {"r²SCAN": 0.46, "HSE06": 0.49, "DD-PBE0": 0.48, "HISS": 0.47, "HSE06, relaxed": 0.49}, "least": {"r²SCAN": -0.58, "HSE06": -0.46, "DD-PBE0": -0.91, "HISS": -1.04, "HSE06, relaxed": -0.5}, "most": {"r²SCAN": 0.9, "HSE06": 1.18, "DD-PBE0": 0.71, "HISS": 0.56, "HSE06, relaxed": 1.12}}, "the formation energy at charge −2, in eV": {"sites": 8, "mean": {"r²SCAN": -0.22, "HSE06": -0.2, "DD-PBE0": -1.06, "HISS": -1.12, "HSE06, relaxed": -0.27}, "standard_deviation": {"r²SCAN": 0.56, "HSE06": 0.6, "DD-PBE0": 0.6, "HISS": 0.59, "HSE06, relaxed": 0.61}, "least": {"r²SCAN": -1.08, "HSE06": -1.13, "DD-PBE0": -1.96, "HISS": -1.94, "HSE06, relaxed": -1.2}, "most": {"r²SCAN": 0.57, "HSE06": 0.65, "DD-PBE0": -0.2, "HISS": -0.3, "HSE06, relaxed": 0.57}}}